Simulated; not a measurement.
{"series": "Al(N(CH3)2)Br2* → AlBr2* + N(CH3)2*, on the clean faces of conductors", "what_changes": "the face", "about": "These values are gathered from the members' own records, and the series may have further members that aren't given here. A pair of members is compared in the methods that have both. The methods disagree on it if two put it in opposite orders, each by more than any stated margin, and it's otherwise too close to tell if one is within that margin. Signs are counted likewise. A percentage is null where the mean size is within the margin. Agreement between methods doesn't show that they're right.", "quantities": [{"quantity": "the reaction's energy, in eV", "methods_and_checks": ["Plane-wave PAW DFT. rev-vdW-DF2 made the structures and vibrations, from starts that learned potentials proposed, and r²SCAN+rVV10, optB88-vdW and RPBE are single points on those structures. optB88-vdW is close kin to rev-vdW-DF2, so their agreement shows little, and RPBE has no dispersion, so it binds large fragments too weakly. A star marks what is adsorbed. Each fragment is alone in its cell on a clean face, where a film that grows is crowded and rough. Energies are electronic, with no zero-point energy unless they say so. Against 9 binding energies of H, O and small molecules on Ru, Rh and Ir, derived from measurements, the mean absolute error was 0.33 eV (29% of the mean size) in rev-vdW-DF2, 0.49 (43%) in r²SCAN+rVV10, 0.33 (29%) in optB88-vdW and 0.29 (25%) in RPBE. In rev-vdW-DF2, all of them were too strong. RPBE's error is mostly that of NH₃ and two alkanes, which it binds too weakly or not at all. In rev-vdW-DF2, 7 differences between them of over 0.2 eV (0.61 on average) were 25% off, and 100% had the right sign. So rev-vdW-DF2 missed our pass mark (0.2 eV and 25%, with differences under 50% off and 85% right in sign). Trends between faces are barely tested. No measured case had a halogen, a precursor or a large ligand, or was on Mo or a compound. In all 26 whole reactions that were checked against tabulated enthalpies (of metal halides, carbonyls and RuO₄), all four methods put the way from the gaseous precursor to the film too far uphill, by a mean 1.6 to 1.9 eV a molecule (47% to 57% of the mean size). Their spread doesn't show this error, and how it's shared among the steps is unknown."], "members": [{"member": "Al₃Sc(111)", "rev-vdW-DF2": 0.33, "r²SCAN+rVV10": 0.34, "optB88-vdW": 0.36, "RPBE": 0.21}, {"member": "Al₃Ta(110)", "rev-vdW-DF2": 0.59, "r²SCAN+rVV10": 0.68, "optB88-vdW": 0.63, "RPBE": 0.42}, {"member": "Al₃Ti(110)", "rev-vdW-DF2": 0.25, "r²SCAN+rVV10": 0.28, "optB88-vdW": 0.29, "RPBE": 0.12}, {"member": "D0₂₃-ZrAl₃(110)", "rev-vdW-DF2": -0.01, "r²SCAN+rVV10": 0.03, "optB88-vdW": 0.05, "RPBE": -0.16}, {"member": "γ-TiAl(110)", "rev-vdW-DF2": 0.31, "r²SCAN+rVV10": 0.37, "optB88-vdW": 0.35, "RPBE": 0.24}], "agreement": {"margin": 0.05, "all methods but RPBE": {"on_each_member's_sign": {"agree": 4, "disagree": 0, "too_close_to_tell": 1}, "on_each_pair's_order": {"agree": 9, "disagree": 0, "too_close_to_tell": 1}}, "all methods": {"on_each_member's_sign": {"agree": 4, "disagree": 0, "too_close_to_tell": 1}, "on_each_pair's_order": {"agree": 9, "disagree": 0, "too_close_to_tell": 1}}, "r²SCAN+rVV10 against rev-vdW-DF2": {"on_each_member's_sign": {"agree": 4, "disagree": 0, "too_close_to_tell": 1}, "on_each_pair's_order": {"agree": 9, "disagree": 0, "too_close_to_tell": 1}, "mean_difference": 0.046, "mean_absolute_difference_as_percent_of_the_mean_size": 15.4, "mean_absolute_difference_in_changes_between_members_as_percent_of_their_mean_size": 14.8}, "optB88-vdW against rev-vdW-DF2": {"on_each_member's_sign": {"agree": 4, "disagree": 0, "too_close_to_tell": 1}, "on_each_pair's_order": {"agree": 9, "disagree": 0, "too_close_to_tell": 1}, "mean_difference": 0.042, "mean_absolute_difference_as_percent_of_the_mean_size": 14.1, "mean_absolute_difference_in_changes_between_members_as_percent_of_their_mean_size": 4.7}, "RPBE against rev-vdW-DF2": {"on_each_member's_sign": {"agree": 4, "disagree": 0, "too_close_to_tell": 1}, "on_each_pair's_order": {"agree": 9, "disagree": 0, "too_close_to_tell": 1}, "mean_difference": -0.128, "mean_absolute_difference_as_percent_of_the_mean_size": 43.0, "mean_absolute_difference_in_changes_between_members_as_percent_of_their_mean_size": 18.0}}}, {"quantity": "the barrier, as the rise from the reactants to the highest of them, the top and the products, in eV", "methods_and_checks": ["Plane-wave PAW DFT. rev-vdW-DF2 made the structures and vibrations, from starts that learned potentials proposed, and r²SCAN+rVV10, optB88-vdW and RPBE are single points on those structures. optB88-vdW is close kin to rev-vdW-DF2, so their agreement shows little, and RPBE has no dispersion, so it binds large fragments too weakly. A star marks what is adsorbed. Each fragment is alone in its cell on a clean face, where a film that grows is crowded and rough. Energies are electronic, with no zero-point energy unless they say so. Against 15 barriers of small molecules on Ru, Rh, Ir and NiAl, derived from measurements (three are those of functionals that match molecular beams, one of them RPBE), the mean absolute error was 0.41 eV (46% of the mean size) in rev-vdW-DF2, 0.50 (55%) in r²SCAN+rVV10, 0.35 (39%) in optB88-vdW and 0.16 (18%) in RPBE. On average rev-vdW-DF2 put the 7 from the gas 0.56 eV (77%) too low, the 5 splittings on the surface 0.29 eV (31%) too low and the 3 recombinations 0.28 eV (22%) too high. In rev-vdW-DF2, 29 differences between them of over 0.2 eV (0.87 on average) were 58% off, and 86% had the right sign. So rev-vdW-DF2 missed our pass mark (0.2 eV and 25%, with differences under 50% off and 85% right in sign). RPBE met it. Trends between faces are barely tested. No measured case had a halogen, a precursor or a large ligand, or was on Mo or a silicide. In all 26 whole reactions that were checked against tabulated enthalpies (of metal halides, carbonyls and RuO₄), all four methods put the way from the gaseous precursor to the film too far uphill, by a mean 1.6 to 1.9 eV a molecule (47% to 57% of the mean size). Their spread doesn't show this error, and how it's shared among the steps is unknown."], "members": [{"member": "Al₃Sc(111)", "rev-vdW-DF2": 0.78, "r²SCAN+rVV10": 0.82, "optB88-vdW": 0.84, "RPBE": 0.88}, {"member": "Al₃Ta(110)", "rev-vdW-DF2": 1.08, "r²SCAN+rVV10": 1.19, "optB88-vdW": 1.11, "RPBE": 1.02}, {"member": "Al₃Ti(110)", "rev-vdW-DF2": 0.89, "r²SCAN+rVV10": 0.97, "optB88-vdW": 0.9, "RPBE": 0.81}, {"member": "D0₂₃-ZrAl₃(110)", "rev-vdW-DF2": 0.78, "r²SCAN+rVV10": 0.88, "optB88-vdW": 0.8, "RPBE": 0.67}, {"member": "γ-TiAl(110)", "rev-vdW-DF2": 0.84, "r²SCAN+rVV10": 0.95, "optB88-vdW": 0.86, "RPBE": 0.79}], "agreement": {"margin": 0.05, "all methods but RPBE": {"on_each_member's_sign": {"agree": 5, "disagree": 0}, "on_each_pair's_order": {"agree": 7, "disagree": 0, "too_close_to_tell": 3}}, "all methods": {"on_each_member's_sign": {"agree": 5, "disagree": 0}, "on_each_pair's_order": {"agree": 6, "disagree": 3, "too_close_to_tell": 1}}, "r²SCAN+rVV10 against rev-vdW-DF2": {"on_each_member's_sign": {"agree": 5, "disagree": 0}, "on_each_pair's_order": {"agree": 8, "disagree": 0, "too_close_to_tell": 2}, "mean_difference": 0.088, "mean_absolute_difference_as_percent_of_the_mean_size": 10.1, "mean_absolute_difference_in_changes_between_members_as_percent_of_their_mean_size": 23.9}, "optB88-vdW against rev-vdW-DF2": {"on_each_member's_sign": {"agree": 5, "disagree": 0}, "on_each_pair's_order": {"agree": 7, "disagree": 0, "too_close_to_tell": 3}, "mean_difference": 0.028, "mean_absolute_difference_as_percent_of_the_mean_size": 3.2, "mean_absolute_difference_in_changes_between_members_as_percent_of_their_mean_size": 15.5}, "RPBE against rev-vdW-DF2": {"on_each_member's_sign": {"agree": 5, "disagree": 0}, "on_each_pair's_order": {"agree": 6, "disagree": 2, "too_close_to_tell": 2}, "mean_difference": -0.04, "mean_absolute_difference_as_percent_of_the_mean_size": 9.2, "mean_absolute_difference_in_changes_between_members_as_percent_of_their_mean_size": 63.4}}}]}